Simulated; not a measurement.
{"formula": "NiBi", "space_group": "Cmcm", "property": "Bader charges", "method": {"name": "r²SCAN, with Bader's analysis of the density", "program": "our DFT code", "known_error": "In our tests on over 100 crystals, our DFT code's and VASP's mean charges of an element differed by 0.01 e in the median, and by about 0.3 e at most, in perchlorates, where our DFT code's match a calculation with all the electrons."}, "notes": ["A Bader charge is not an oxidation state: in a salt it's usually smaller, and in an alloy it also counts how the atoms share the space.", "Our own script averages the atoms' charges, and gives any maximum of the density on a bond between two like atoms of a non-metal or metalloid to those atoms.", "Electrons between the atoms, as in an electride, count as an atom's unless the density has a maximum there.", "The values leave out spin–orbit coupling."], "caution": "The crystal's structure or ground state is in some doubt; see the notes after the results.", "structure": {"cell": {"a": 3.721, "b": 10, "c": 4.016}, "sites": [["Ni", "4c", 0, 0.0758, 0.25], ["Bi", "4c", 0, 0.3611, 0.25]], "relaxed_in": "r²SCAN", "starting_structure": "a calculated one from the Materials Cloud three-dimensional crystals database, as copied in the data set Massive Atomic Diversity"}, "values": {"mean_charges_e": {"Ni": -0.2, "Bi": 0.2}, "mean_basin_volumes_Å3": {"Ni": 13.7, "Bi": 23.7}}, "ground_state": {"method": "r²SCAN", "program": "our DFT code", "energy_above_hull_meV_per_atom": 139, "magnetic_order": "none"}, "notes_on_the_results": {"notes": ["The remaining notes are on the crystal's structure and ground state.", "Another structure of this formula, one from the Materials Project in space group P6_3/mmc, lies 115 meV per atom below the crystal."]}, "run_times": {"this_property": ["Our DFT code, r²SCAN single point with Bader charges (4 atoms, 3,024 k-points): 20 s on 4 vCPUs (AMD EPYC)."]}}